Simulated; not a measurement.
{"formula": "Rb2HfMoN4", "space_group": "I-4", "property": "spin–orbit splittings at the band edges", "method": {"name": "r²SCAN with spin–orbit coupling", "program": "dft", "known_error": "In our tests on 11 semiconductors with no atom heavier than tellurium, r²SCAN's split-off energies were typically 5% under the measured ones (in Carrier and Wei, arXiv:cond-mat/0403409), while its gaps are usually too narrow, and its spin splittings have had only one test against measurement (Sakano et al., arXiv:1205.3005)."}, "notes": ["The bands, and so the gap, were made self-consistent with spin–orbit coupling, with no atom moved.", "Coordinates of k are in the reciprocal axes of the conventional cell.", "The remaining notes are on the crystal's structure and ground state.", "One of its competing phases is an azide, and r²SCAN makes azides too stable beside N₂. So an azide can seem stable though the real one would release energy by giving off N₂.", "The gap in r²SCAN is typically 20 to 30% too narrow, by our tests."], "values": {"r²SCAN_gap_without_the_coupling_eV": 2.28, "r²SCAN_gap_with_the_coupling_eV": 2.27, "valence_top_at": "Γ", "conduction_bottom_at": "near k = (0, 0, 0.33)", "valence_spin_splitting_meV": 0, "valence_spin_splitting_coefficient_α_eV_Å": "under 0.05", "conduction_spin_splitting_meV": 0}, "structure": {"cell": {"a": 6.016, "c": 8.68}, "sites": [["Rb", "2a", 0, 0, 0], ["Rb", "2c", 0, 0.5, 0.25], ["Hf", "2b", 0, 0, 0.5], ["Mo", "2d", 0, 0.5, 0.75], ["N", "8g", 0.0944, 0.2637, 0.6296]], "relaxed_in": "r²SCAN", "starting_structure": "a calculated one from the Open Quantum Materials Database"}, "ground_state": {"method": "r²SCAN", "program": "dft", "energy_above_hull_meV_per_atom": 8, "magnetic_order": "none"}, "notes_on_the_results": {"notes": ["Without the coupling, neither edge is a threefold level that lies clear of the other bands, so no split-off energy is given.", "Spins at the valence edge: the band's two branches lie within 1 meV of each other. Near Γ they have no splitting that is linear in k, or one with a coefficient under 0.05 eV Å. The fit gives about 0.035, which is too small to be resolved here.", "Spins at the conduction edge: the band's two branches lie within 1 meV of each other. The edge is a valley away from the k-points at which time reversal makes them meet, so it has no linear coefficient. Of such points the band comes nearest to the edge at Γ, 129 meV higher, near which its branches part by 2αk, with α of 0.10 eV Å across [0 0 1] and next to nothing along it."]}, "run_times": {"this_property": ["r²SCAN+SOC single point with band energies (8 atoms, 4×4×4 k-mesh, with a search for the band edges over many further k-points): 18 s on 16 vCPUs (Intel Xeon)."]}}